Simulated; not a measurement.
{"formula": "LuNiO3", "space_group": "P2_1/c", "property": "shifts of the vibrations at Γ with pressure", "method": {"name": "harmonic modes at Γ, from force constants by displacements in r²SCAN+U, in cells with 2% less and more volume, with the shape and atoms relaxed, in the same magnetic order", "program": "The DFT code, with our own scripts for the modes and their slopes", "known_error": "We haven't tested a magnet's slopes against measurement, but in 14 insulators without moments, half of 62 measured slopes, all under 10 cm⁻¹ per GPa, were met within 0.4."}, "notes": ["A Grüneisen parameter is −d ln ν/d ln V, and a slope is that times the frequency over the bulk modulus, both at zero pressure and 0 K.", "In our tests, two codes' Grüneisen parameters differed by up to 0.15 for lines above 170 cm⁻¹, and mostly by up to 0.4 for those from 90 to 150, and none under 90 was compared. For a line near 90 cm⁻¹ that pressure softens fast, they were −5.9 and −4.4.", "Polar modes are taken at their transverse frequencies.", "The cell's angles change too, so the axes' changes needn't add up to the volume's.", "The remaining notes are on the crystal's structure and ground state.", "The measured crystal that matches it was made under high pressure, and may be only metastable at normal pressure.", "In our tests on oxides of divalent Mn or Ni, the gap in r²SCAN with a U was mostly too narrow, by up to 1.8 eV.", "r²SCAN+U can choose the wrong magnetic order, or give one to a crystal that really has none."], "structure": {"cell": {"a": 5.107, "b": 5.483, "c": 8.932, "beta": 124.67}, "sites": [["Lu", "4e", 0.2272, 0.0776, 0.7494], ["Ni", "2a", 0, 0, 0], ["Ni", "2d", 0.5, 0, 0.5], ["O", "4e", 0.143, 0.187, 0.4458], ["O", "4e", 0.2604, 0.7028, 0.4422], ["O", "4e", 0.3696, 0.0373, 0.2567]], "relaxed_in": "r²SCAN+U (U = 2.4 eV on Ni)", "starting_structure": "a measured one from the Crystallography Open Database"}, "values": {"highest_mode_slope_cm-1_per_GPa": 5.8, "highest_mode_gruneisen_parameter": 1.93, "least_gruneisen_parameter_of_modes_from_50_cm-1": 0.85, "modes": [{"frequency_cm-1": 80, "symmetry": "Au", "allowed_in": "infrared", "gruneisen_parameter": 3.4, "slope_cm-1_per_GPa": 1.3, "kinetic_energy_and_motion": "Lu 84%"}, {"frequency_cm-1": 102, "symmetry": "Bg", "allowed_in": "Raman", "gruneisen_parameter": 1.7, "slope_cm-1_per_GPa": 0.8, "kinetic_energy_and_motion": "Lu 96%"}, {"frequency_cm-1": 107, "symmetry": "Ag", "allowed_in": "Raman", "gruneisen_parameter": 1.3, "slope_cm-1_per_GPa": 0.7, "kinetic_energy_and_motion": "Lu 96%"}, {"frequency_cm-1": 117, "symmetry": "Au", "allowed_in": "infrared", "gruneisen_parameter": 1.4, "slope_cm-1_per_GPa": 0.8, "kinetic_energy_and_motion": "Lu 86%"}, {"frequency_cm-1": 127, "symmetry": "Ag", "allowed_in": "Raman", "gruneisen_parameter": 2.4, "slope_cm-1_per_GPa": 1.5, "kinetic_energy_and_motion": "Lu 98%"}, {"frequency_cm-1": 133, "symmetry": "Bg", "allowed_in": "Raman", "gruneisen_parameter": 2.7, "slope_cm-1_per_GPa": 1.8, "kinetic_energy_and_motion": "Lu 85%"}, {"frequency_cm-1": 134, "symmetry": "Bu", "allowed_in": "infrared", "gruneisen_parameter": 1.2, "slope_cm-1_per_GPa": 0.8, "kinetic_energy_and_motion": "Lu 85%"}, {"frequency_cm-1": 136, "symmetry": "Ag", "allowed_in": "Raman", "gruneisen_parameter": 1.8, "slope_cm-1_per_GPa": 1.2, "kinetic_energy_and_motion": "Lu 95%"}, {"frequency_cm-1": 162, "symmetry": "Bg", "allowed_in": "Raman", "gruneisen_parameter": 1.2, "slope_cm-1_per_GPa": 1.0, "kinetic_energy_and_motion": "Lu 98%"}, {"frequency_cm-1": 172, "symmetry": "Bu", "allowed_in": "infrared", "gruneisen_parameter": 2.77, "slope_cm-1_per_GPa": 2.4, "kinetic_energy_and_motion": "O 35%, Lu 33%, Ni 31%"}, {"frequency_cm-1": 178, "symmetry": "Bu", "allowed_in": "infrared", "gruneisen_parameter": 1.89, "slope_cm-1_per_GPa": 1.7, "kinetic_energy_and_motion": "Ni 39%, Lu 36%, O 26%"}, {"frequency_cm-1": 179, "symmetry": "Au", "allowed_in": "infrared", "gruneisen_parameter": 1.42, "slope_cm-1_per_GPa": 1.3, "kinetic_energy_and_motion": "Ni 55%, O 32%"}, {"frequency_cm-1": 192, "symmetry": "Bu", "allowed_in": "infrared", "gruneisen_parameter": 1.12, "slope_cm-1_per_GPa": 1.1, "kinetic_energy_and_motion": "Ni 74%, O 23%"}, {"frequency_cm-1": 200, "symmetry": "Au", "allowed_in": "infrared", "gruneisen_parameter": 1.45, "slope_cm-1_per_GPa": 1.4, "kinetic_energy_and_motion": "Ni 56%, Lu 30%"}, {"frequency_cm-1": 227, "symmetry": "Au", "allowed_in": "infrared", "gruneisen_parameter": 0.85, "slope_cm-1_per_GPa": 1.0, "kinetic_energy_and_motion": "Ni 78%, O 16%"}, {"frequency_cm-1": 268, "symmetry": "Bg", "allowed_in": "Raman", "gruneisen_parameter": 2.0, "slope_cm-1_per_GPa": 2.7, "kinetic_energy_and_motion": "O 88%"}, {"frequency_cm-1": 270, "symmetry": "Au", "allowed_in": "infrared", "gruneisen_parameter": 1.69, "slope_cm-1_per_GPa": 2.3, "kinetic_energy_and_motion": "Ni 46%, O 45%"}, {"frequency_cm-1": 284, "symmetry": "Bu", "allowed_in": "infrared", "gruneisen_parameter": 1.67, "slope_cm-1_per_GPa": 2.4, "kinetic_energy_and_motion": "Ni 73%, O 25%"}, {"frequency_cm-1": 284, "symmetry": "Au", "allowed_in": "infrared", "gruneisen_parameter": 1.74, "slope_cm-1_per_GPa": 2.5, "kinetic_energy_and_motion": "Ni 64%, O 35%"}, {"frequency_cm-1": 291, "symmetry": "Ag", "allowed_in": "Raman", "gruneisen_parameter": 1.57, "slope_cm-1_per_GPa": 2.3, "kinetic_energy_and_motion": "O 94%"}, {"frequency_cm-1": 293, "symmetry": "Bu", "allowed_in": "infrared", "gruneisen_parameter": 1.76, "slope_cm-1_per_GPa": 2.6, "kinetic_energy_and_motion": "Ni 73%, O 20%"}, {"frequency_cm-1": 301, "symmetry": "Bu", "allowed_in": "infrared", "gruneisen_parameter": 1.6, "slope_cm-1_per_GPa": 2.4, "kinetic_energy_and_motion": "Ni 69%, O 28%"}, {"frequency_cm-1": 301, "symmetry": "Ag", "allowed_in": "Raman", "gruneisen_parameter": 1.72, "slope_cm-1_per_GPa": 2.6, "kinetic_energy_and_motion": "O 98%"}, {"frequency_cm-1": 304, "symmetry": "Au", "allowed_in": "infrared", "gruneisen_parameter": 1.78, "slope_cm-1_per_GPa": 2.7, "kinetic_energy_and_motion": "Ni 75%, O 23%"}, {"frequency_cm-1": 316, "symmetry": "Au", "allowed_in": "infrared", "gruneisen_parameter": 1.36, "slope_cm-1_per_GPa": 2.1, "kinetic_energy_and_motion": "O 51%, Ni 44%"}, {"frequency_cm-1": 335, "symmetry": "Bg", "allowed_in": "Raman", "gruneisen_parameter": 1.25, "slope_cm-1_per_GPa": 2.1, "kinetic_energy_and_motion": "O 99%"}, {"frequency_cm-1": 348, "symmetry": "Ag", "allowed_in": "Raman", "gruneisen_parameter": 1.25, "slope_cm-1_per_GPa": 2.2, "kinetic_energy_and_motion": "O 99%"}, {"frequency_cm-1": 348, "symmetry": "Bu", "allowed_in": "infrared", "gruneisen_parameter": 1.04, "slope_cm-1_per_GPa": 1.8, "kinetic_energy_and_motion": "O 69%, Ni 30%"}, {"frequency_cm-1": 352, "symmetry": "Bg", "allowed_in": "Raman", "gruneisen_parameter": 1.85, "slope_cm-1_per_GPa": 3.2, "kinetic_energy_and_motion": "O 98%"}, {"frequency_cm-1": 364, "symmetry": "Au", "allowed_in": "infrared", "gruneisen_parameter": 1.15, "slope_cm-1_per_GPa": 2.1, "kinetic_energy_and_motion": "O 81%, Ni 18%"}, {"frequency_cm-1": 377, "symmetry": "Bu", "allowed_in": "infrared", "gruneisen_parameter": 0.99, "slope_cm-1_per_GPa": 1.9, "kinetic_energy_and_motion": "O 56%, Ni 40%"}, {"frequency_cm-1": 395, "symmetry": "Ag", "allowed_in": "Raman", "gruneisen_parameter": 1.97, "slope_cm-1_per_GPa": 3.9, "kinetic_energy_and_motion": "O 99%; stretches Ni–O"}, {"frequency_cm-1": 422, "symmetry": "Bg", "allowed_in": "Raman", "gruneisen_parameter": 1.2, "slope_cm-1_per_GPa": 2.5, "kinetic_energy_and_motion": "O 98%"}, {"frequency_cm-1": 434, "symmetry": "Au", "allowed_in": "infrared", "gruneisen_parameter": 1.14, "slope_cm-1_per_GPa": 2.5, "kinetic_energy_and_motion": "O 66%, Ni 34%"}, {"frequency_cm-1": 437, "symmetry": "Bu", "allowed_in": "infrared", "gruneisen_parameter": 1.18, "slope_cm-1_per_GPa": 2.6, "kinetic_energy_and_motion": "O 72%, Ni 28%"}, {"frequency_cm-1": 447, "symmetry": "Ag", "allowed_in": "Raman", "gruneisen_parameter": 1.76, "slope_cm-1_per_GPa": 3.9, "kinetic_energy_and_motion": "O 98%"}, {"frequency_cm-1": 449, "symmetry": "Bg", "allowed_in": "Raman", "gruneisen_parameter": 2.42, "slope_cm-1_per_GPa": 5.4, "kinetic_energy_and_motion": "O 99%; stretches Ni–O"}, {"frequency_cm-1": 457, "symmetry": "Au", "allowed_in": "infrared", "gruneisen_parameter": 1.19, "slope_cm-1_per_GPa": 2.7, "kinetic_energy_and_motion": "O 80%, Ni 19%"}, {"frequency_cm-1": 465, "symmetry": "Ag", "allowed_in": "Raman", "gruneisen_parameter": 1.52, "slope_cm-1_per_GPa": 3.5, "kinetic_energy_and_motion": "O 100%; stretches Ni–O"}, {"frequency_cm-1": 480, "symmetry": "Bg", "allowed_in": "Raman", "gruneisen_parameter": 1.62, "slope_cm-1_per_GPa": 3.9, "kinetic_energy_and_motion": "O 100%; stretches Ni–O"}, {"frequency_cm-1": 481, "symmetry": "Ag", "allowed_in": "Raman", "gruneisen_parameter": 2.22, "slope_cm-1_per_GPa": 5.3, "kinetic_energy_and_motion": "O 100%; stretches Ni–O"}, {"frequency_cm-1": 483, "symmetry": "Bu", "allowed_in": "infrared", "gruneisen_parameter": 1.21, "slope_cm-1_per_GPa": 2.9, "kinetic_energy_and_motion": "O 81%, Ni 18%"}, {"frequency_cm-1": 505, "symmetry": "Bu", "allowed_in": "infrared", "gruneisen_parameter": 1.45, "slope_cm-1_per_GPa": 3.6, "kinetic_energy_and_motion": "O 72%, Ni 28%; stretches Ni–O"}, {"frequency_cm-1": 507, "symmetry": "Ag", "allowed_in": "Raman", "gruneisen_parameter": 1.39, "slope_cm-1_per_GPa": 3.5, "kinetic_energy_and_motion": "O 100%"}, {"frequency_cm-1": 511, "symmetry": "Au", "allowed_in": "infrared", "gruneisen_parameter": 1.45, "slope_cm-1_per_GPa": 3.7, "kinetic_energy_and_motion": "O 92%; stretches Ni–O"}, {"frequency_cm-1": 524, "symmetry": "Bg", "allowed_in": "Raman", "gruneisen_parameter": 1.65, "slope_cm-1_per_GPa": 4.3, "kinetic_energy_and_motion": "O 99%; stretches Ni–O"}, {"frequency_cm-1": 525, "symmetry": "Bg", "allowed_in": "Raman", "gruneisen_parameter": 1.44, "slope_cm-1_per_GPa": 3.8, "kinetic_energy_and_motion": "O 99%; stretches Ni–O"}, {"frequency_cm-1": 532, "symmetry": "Ag", "allowed_in": "Raman", "gruneisen_parameter": 1.33, "slope_cm-1_per_GPa": 3.5, "kinetic_energy_and_motion": "O 100%"}, {"frequency_cm-1": 534, "symmetry": "Au", "allowed_in": "infrared", "gruneisen_parameter": 1.62, "slope_cm-1_per_GPa": 4.3, "kinetic_energy_and_motion": "O 86%; stretches Ni–O"}, {"frequency_cm-1": 545, "symmetry": "Bu", "allowed_in": "infrared", "gruneisen_parameter": 1.03, "slope_cm-1_per_GPa": 2.8, "kinetic_energy_and_motion": "O 99%"}, {"frequency_cm-1": 548, "symmetry": "Bu", "allowed_in": "infrared", "gruneisen_parameter": 1.77, "slope_cm-1_per_GPa": 4.8, "kinetic_energy_and_motion": "O 84%, Ni 16%; stretches Ni–O"}, {"frequency_cm-1": 557, "symmetry": "Bg", "allowed_in": "Raman", "gruneisen_parameter": 1.03, "slope_cm-1_per_GPa": 2.9, "kinetic_energy_and_motion": "O 100%"}, {"frequency_cm-1": 564, "symmetry": "Au", "allowed_in": "infrared", "gruneisen_parameter": 1.79, "slope_cm-1_per_GPa": 5.0, "kinetic_energy_and_motion": "O 89%; stretches Ni–O"}, {"frequency_cm-1": 575, "symmetry": "Au", "allowed_in": "infrared", "gruneisen_parameter": 1.57, "slope_cm-1_per_GPa": 4.5, "kinetic_energy_and_motion": "O 81%, Ni 19%; stretches Ni–O"}, {"frequency_cm-1": 581, "symmetry": "Bu", "allowed_in": "infrared", "gruneisen_parameter": 1.67, "slope_cm-1_per_GPa": 4.8, "kinetic_energy_and_motion": "O 89%; stretches Ni–O"}, {"frequency_cm-1": 599, "symmetry": "Bu", "allowed_in": "infrared", "gruneisen_parameter": 2.18, "slope_cm-1_per_GPa": 6.5, "kinetic_energy_and_motion": "O 83%, Ni 17%; stretches Ni–O"}, {"frequency_cm-1": 604, "symmetry": "Au", "allowed_in": "infrared", "gruneisen_parameter": 1.93, "slope_cm-1_per_GPa": 5.8, "kinetic_energy_and_motion": "O 77%, Ni 22%; stretches Ni–O"}], "bulk_modulus_GPa": 201, "percent_change_of_axes_for_1_percent_of_volume": {"a": 0.38, "b": 0.27, "c": 0.37}}, "ground_state": {"method": "r²SCAN+U", "program": "dft", "energy_above_hull_meV_per_atom": 0, "magnetic_order": "ferromagnetic"}, "notes_on_the_results": {"notes": ["A separate calculation of its harmonic spectrum, by frozen waves, found no imaginary mode at its own wavevectors."]}, "run_times": {"this_property": ["r²SCAN+U relaxation in a fixed cell, 9 runs (20 atoms, 200 k-points, spin-polarised): from 32 s (1 step) to 74 s (5 steps) on 16 vCPUs (AMD EPYC), summing to 8.7 min.", "r²SCAN+U finite-difference Γ-point phonons with their ground state, 3 runs (20 atoms, 200 k-points, spin-polarised): 49 to 55 min each on 16 vCPUs (AMD EPYC), summing to 2.6 h.", "Together these used 43 vCPU-hours."]}}